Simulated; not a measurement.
{"formula": "C2H5N3S2", "space_group": "P2_1", "property": "effective masses", "method": {"name": "r²SCAN+rVV10 without spin–orbit coupling or phonons, as the bare bands' conductivity masses, averaged over each edge's carriers at 300 K", "program": "The DFT code and BoltzTraP2 26.3.1"}, "notes": ["A carrier's mass is the harmonic mean over directions.", "The distance to the next band is the least at one k-point, among the states within 0.1 eV of the edge.", "Coordinates of k are in the reciprocal axes of the conventional cell.", "The remaining notes are on the crystal's structure and ground state.", "In a crystal of molecules, the gap in r²SCAN+rVV10 was typically 35 to 45% narrower than by G₀W₀ in our tests."], "caution": "The crystal's structure or ground state is in some doubt; see the notes after the results.", "values": {"electron_mass_mₑ": 4.5, "electron_masses_by_direction_mₑ": {"at 5° from [101]": 2.2, "along b": 6.7, "at 23° from a": 17}, "electron_density_of_states_mass_mₑ": 7.2, "effective_density_of_conduction_states_at_300_K_per_cm3": 4.8e+20, "conduction_bottom_at": "near k = (0.31, 0, 0.35)", "distance_to_the_next_conduction_band_eV": 0.0, "hole_mass_mₑ": 5.3, "hole_masses_by_direction_mₑ": {"along b": 3.7, "at 8° from the normal to the bc plane": 4.5, "at 8° from c": 15}, "hole_density_of_states_mass_mₑ": 5.9, "effective_density_of_valence_states_at_300_K_per_cm3": 3.6e+20, "valence_top_at": "Γ", "distance_to_the_next_valence_band_eV": 0.0}, "structure": {"cell": {"a": 4.18, "b": 10.268, "c": 12.103, "beta": 90.96}, "sites": [["C", "2a", 0.0577, 0, 0.1609], ["C", "2a", 0.1072, 0.9869, 0.652], ["C", "2a", 0.3973, 0.0211, 0.3336], ["C", "2a", 0.4441, 0.9554, 0.8235], ["H", "2a", 0.0907, 0.1511, 0.7421], ["H", "2a", 0.0524, 0.8454, 0.0592], ["H", "2a", 0.0529, 0.8255, 0.5557], ["H", "2a", 0.1638, 0.6465, 0.377], ["H", "2a", 0.1528, 0.4622, 0.4908], ["H", "2a", 0.1393, 0.1586, 0.2533], ["H", "2a", 0.2448, 0.6538, 0.8711], ["H", "2a", 0.2528, 0.5318, 0.969], ["H", "2a", 0.3151, 0.8345, 0.1761], ["H", "2a", 0.4017, 0.8368, 0.6888], ["N", "2a", 0.0006, 0.4207, 0.4345], ["N", "2a", -0.0076, 0.606, 0.3281], ["N", "2a", 0.1516, 0.8839, 0.1287], ["N", "2a", 0.1609, 0.566, 0.8962], ["N", "2a", 0.1826, 0.061, 0.2522], ["N", "2a", 0.328, 0.9254, 0.7183], ["S", "2a", 0.3727, 0.0983, 0.886], ["S", "2a", 0.3377, 0.3329, 0.1172], ["S", "2a", 0.4699, 0.3672, 0.656], ["S", "2a", 0.5052, 0.1438, 0.4222]], "relaxed_in": "r²SCAN+rVV10", "starting_structure": "a measured one from the Crystallography Open Database"}, "ground_state": {"method": "r²SCAN+rVV10", "program": "dft", "energy_above_hull_meV_per_atom": 71, "magnetic_order": "none"}, "notes_on_the_results": {"notes": ["The remaining notes are on the crystal's structure and ground state.", "Learned potentials relaxed some other structures of this formula and put them higher, and DFT didn't calculate them, so one may still be lower."], "on_the_method": {"known_error": "We have no test on crystals of molecules or on bands as narrow as its electrons' and holes', whose masses depend strongly on the functional, and whose real carriers often hop as small polarons."}}, "run_times": {"this_property": ["r²SCAN+rVV10 single point with band energies, 7 runs (48 atoms, 20 k-points): from 7 s (bands at 1 k-point) to 66 s (bands at 320 k-points) on 16 vCPUs (AMD EPYC), summing to 4.4 min.", "BoltzTraP2, band interpolation and Boltzmann transport (48 atoms, 8 bands, 522 irreducible k-points): 14 s on 4 vCPUs (AMD EPYC).", "Together these used 71 vCPU-minutes."]}}